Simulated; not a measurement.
{"material": "amorphous SiO₂/largely crystalline HfO₂ with an oxide layer of 50% B and 50% Ba, at 10.9×10¹⁴ cations/cm²", "family": "thinner and thicker dipole layers between amorphous silica and largely crystalline hafnia", "design": {"dopant": "B", "codopant": "Ba", "share": 50, "cations": 12}, "added_cations_1e14_per_cm2": {"B": 5.44, "Ba": 5.44}, "method": "Learned potentials made this structure. NEP89 quenched the two films, and PET-MAD relaxed them, and then, with every mass set to 25 u, melted the middle of the stack at 5000 K, held it at 3200 K for 4.5 ps, cooled it to 1400 K in 9 ps and then to 100 K, and relaxed it. r²SCAN at 500 eV (PAW, Γ point, dipole correction) then relaxed it for up to 12 steps, towards 0.12 eV/Å. Atoms tagged 0 stayed where the potentials put them, and those tagged 2 moved as one body. The undoped stacks' and crystalline oxides' values were calculated beforehand in the DFT code, with the same PAW files. A threshold shift is the vacuum step of a blank, which is the same stack with a layer of HfO₂, less this stack's. The blank's layer has as many cations as this one. What HSE06 adds to the blank is taken from a blank with eight. No cell was tested for whether bonds still join the silica to the hafnia.", "check_against_measurements": "At this dose the method failed its check. With La, Al and Y, mean shifts from the blank were 0.37 V off, where predicting no shift gives 0.29, though the three came out in the measured order. From the stack with no layer, which wasn't the check's zero, they were 0.20 V off. The measured values were interpolated or scaled from other doses, and the other elements and quantities are unchecked at this one. No measured shift was compared for B. No measured shift was compared for Ba.", "limits": "There is no silicon channel, gate metal or fixed charge, and the layer was put at the interface by hand. The potentials have no explicit long-range electrostatics. PET-MAD's energies favour large dipoles more than r²SCAN's do, so it probably exaggerates differences between layers. The slab's free faces can set its gap. The melt's height is fixed by an assumed volume for each oxide, which the added thickness mostly repeats.", "note": "This is one small glass. Its step scatters from glass to glass by 0.6 to 1.2 V, depending on the layer, so only the mean of many is a prediction. A state's shares are as the DFT code divides it among the atoms, and another division would give other shares.", "zero_of_the_shifts": "The blank only adds HfO₂ to HfO₂, which should shift nothing, yet its vacuum step lies 0.41 ± 0.05 V from that of the stack with no layer, for an unknown cause. So the zero of these shifts is unsure by about that much, and those from the blank were mostly more negative than the measured ones.", "threshold_shift_of_all_cells_V": {"mean": -1.171, "standard_error": 0.091, "cells": 126, "mean_from_the_stack_with_no_layer": -0.758}, "r2SCAN": {"vacuum_step_hafnia_less_silica_eV": -0.11, "slab_gap_eV": 3.771, "highest_filled_state_shares": {"O": 0.96, "Si": 0.0, "Hf": 0.04, "B": 0.0, "Ba": 0.0}, "lowest_empty_state_shares": {"O": 0.6, "Si": 0.16, "Hf": 0.09, "B": 0.02, "Ba": 0.13}, "threshold_shift_V": -1.604, "largest_force_left_eV_per_angstrom": 0.111, "dopants": {"B": {"effective_coordination_number": 2.96, "oxygen_bond_angstrom": 1.376, "share_of_its_oxygens_on_Si": 0.17, "share_of_its_oxygens_on_Hf": 0.67}, "Ba": {"effective_coordination_number": 6.14, "oxygen_bond_angstrom": 2.739, "share_of_its_oxygens_on_Si": 0.55, "share_of_its_oxygens_on_Hf": 0.42}}, "Si_O_Si_bridges": 43, "oxygens_on_one_Si": 10, "O_O_bonds": 0}, "structure_from_the_learned_potentials": {"cell_angstrom": [10.5, 10.5, 31.0], "elements": "O Si Si O O Si Si O O Si O O O O O O Si Si O O O O O Si O O O O O Si O O Si Si Si O O O O O Si O Si O O Si O Si O O O O O O Si Si Si O Si O Si O O O O O Si Si Si O O O O O O O Hf O O Hf Hf O Hf O Hf O O Hf O O O Hf O O Hf O Hf O O Hf O O O O Hf O O O Hf Hf O O O Hf O Hf O Hf O O O Hf O Hf O Hf O O O Hf O O Hf O O Hf O Hf O O O Hf O O O B O O Ba O Ba B B O Ba O O O Ba O O O O O B B O O Ba Ba B", "tags": "011101101001001000001100111100000101100011010011010001100011010011011000122121121211212112122221111211222212211222212111211221121211122122112122111111111111111111111111111", "positions_angstrom": [[3.617, 1.126, 7.632], [9.623, 4.96, 12.319], [7.656, 0.784, 11.91], [1.137, 10.459, 11.896], [2.63, 7.328, 5.805], [0.02, 10.459, 13.15], [1.489, 1.283, 10.989], [6.095, 4.151, 6.042], [4.012, 6.004, 12.796], [1.507, 3.139, 6.428], [9.418, 0.23, 6.259], [1.405, 7.799, 10.082], [2.141, 4.634, 6.189], [0.182, 6.115, 6.251], [8.073, 1.059, 10.397], [10.441, 2.784, 6.096], [6.279, 2.517, 6.233], [1.749, 6.162, 6.581], [7.219, 9.412, 7.111], [8.988, 1.961, 8.182], [5.584, 8.43, 13.637], [1.798, 2.45, 12.087], [2.459, 2.173, 5.531], [8.832, 9.543, 7.212], [9.448, 7.988, 11.048], [4.436, 8.659, 11.222], [0.101, 5.662, 11.183], [6.503, 10.178, 11.973], [9.32, 8.074, 6.816], [2.61, 7.685, 8.901], [4.846, 8.746, 6.572], [6.202, 2.205, 7.832], [6.778, 5.261, 7.033], [1.024, 2.681, 13.484], [9.443, 6.507, 7.187], [8.37, 4.243, 11.522], [8.956, 0.195, 12.675], [1.699, 2.822, 8.023], [9.465, 6.393, 8.819], [7.808, 2.2, 5.781], [1.968, 2.978, 16.352], [5.762, 6.373, 11.122], [3.26, 8.761, 6.349], [0.303, 1.328, 13.986], [5.09, 1.649, 5.516], [9.194, 1.832, 6.557], [2.769, 1.416, 10.018], [5.093, 9.506, 12.564], [9.324, 9.931, 8.71], [0.147, 1.431, 10.107], [3.969, 6.852, 9.215], [2.619, 8.9, 7.826], [6.53, 4.688, 8.533], [1.13, 4.302, 16.744], [6.921, 3.575, 11.743], [3.077, 2.262, 8.659], [6.088, 8.315, 7.478], [6.265, 6.781, 6.988], [10.28, 6.988, 10.176], [10.43, 3.813, 13.197], [3.602, 1.123, 6.001], [6.152, 3.031, 10.43], [8.343, 5.433, 6.688], [1.749, 6.509, 8.189], [4.064, 0.095, 13.066], [3.5, 2.986, 16.801], [5.746, 3.326, 8.91], [9.3, 0.927, 9.366], [5.103, 7.549, 10.212], [5.972, 8.356, 9.111], [3.092, 10.142, 5.498], [4.138, 3.494, 8.759], [2.913, 4.983, 18.969], [0.29, 7.974, 23.478], [0.339, 9.726, 25.433], [2.89, 7.064, 17.403], [1.705, 9.724, 23.958], [1.574, 2.771, 21.784], [6.412, 7.941, 19.654], [6.954, 2.717, 23.976], [1.331, 5.97, 17.955], [5.542, 0.972, 23.488], [4.467, 3.446, 18.619], [9.764, 8.753, 21.201], [9.545, 4.468, 25.068], [7.623, 8.171, 17.549], [8.397, 9.722, 25.498], [6.006, 0.889, 21.335], [1.621, 9.844, 21.837], [8.065, 4.467, 23.69], [6.203, 3.195, 17.372], [6.954, 6.218, 23.976], [3.14, 9.722, 25.492], [8.399, 6.221, 25.498], [1.704, 2.723, 23.955], [7.159, 9.798, 21.76], [1.36, 8.007, 21.03], [5.091, 5.235, 17.445], [8.099, 4.556, 19.183], [6.957, 9.719, 23.972], [10.223, 6.836, 16.972], [1.462, 6.132, 21.773], [5.584, 2.717, 25.449], [5.538, 4.467, 23.49], [1.703, 6.224, 23.958], [2.82, 7.974, 23.674], [9.524, 1.809, 17.295], [8.068, 7.969, 23.685], [9.544, 7.97, 25.068], [0.526, 4.46, 21.341], [0.063, 5.048, 19.391], [5.539, 7.963, 23.489], [8.398, 2.717, 25.502], [9.546, 0.971, 25.067], [5.584, 6.216, 25.449], [9.564, 8.391, 18.055], [0.288, 4.473, 23.477], [2.53, 1.143, 21.002], [1.028, 0.564, 19.778], [7.1, 0.402, 17.176], [0.341, 2.723, 25.434], [8.08, 1.54, 18.718], [9.004, 1.935, 20.466], [4.287, 4.471, 25.07], [5.583, 9.72, 25.439], [7.018, 4.475, 20.944], [7.006, 6.293, 21.832], [2.822, 0.972, 23.672], [6.717, 2.738, 21.891], [4.287, 7.97, 25.07], [3.187, 7.766, 20.17], [5.302, 4.835, 19.988], [9.968, 0.257, 20.92], [2.818, 4.476, 23.674], [0.34, 6.221, 25.435], [7.858, 7.932, 21.086], [0.293, 0.977, 23.476], [4.288, 0.97, 25.069], [3.337, 2.095, 19.494], [8.785, 10.195, 19.282], [8.07, 0.97, 23.682], [4.269, 6.589, 18.997], [3.141, 2.723, 25.485], [3.141, 6.224, 25.49], [9.128, 4.982, 21.229], [6.476, 8.092, 18.275], [6.212, 1.75, 19.522], [1.315, 1.512, 16.734], [2.742, 9.753, 17.924], [0.141, 9.078, 13.879], [4.762, 6.768, 15.358], [6.028, 4.43, 16.788], [9.144, 5.399, 19.735], [2.076, 3.049, 14.665], [8.181, 8.107, 13.216], [0.012, 10.059, 17.172], [4.243, 0.18, 21.106], [5.846, 4.485, 12.563], [4.72, 2.191, 14.346], [7.127, 2.178, 12.621], [0.814, 7.894, 19.096], [6.554, 4.835, 15.616], [5.224, 8.027, 17.71], [4.754, 0.24, 16.308], [5.12, 5.653, 12.174], [5.914, 0.297, 16.781], [9.135, 5.88, 13.513], [8.886, 6.846, 19.618], [2.009, 7.849, 12.579], [9.065, 4.676, 15.923], [0.057, 0.937, 17.072]]}, "structure_after_r2SCAN": {"cell_angstrom": [10.5, 10.5, 31.0], "elements": "O Si Si O O Si Si O O Si O O O O O O Si Si O O O O O Si O O O O O Si O O Si Si Si O O O O O Si O Si O O Si O Si O O O O O O Si Si Si O Si O Si O O O O O Si Si Si O O O O O O O Hf O O Hf Hf O Hf O Hf O O Hf O O O Hf O O Hf O Hf O O Hf O O O O Hf O O O Hf Hf O O O Hf O Hf O Hf O O O Hf O Hf O Hf O O O Hf O O Hf O O Hf O Hf O O O Hf O O O B O O Ba O Ba B B O Ba O O O Ba O O O O O B B O O Ba Ba B", "tags": "011101101001001000001100111100000101100011010011010001100011010011011000122121121211212112122221111211222212211222212111211221121211122122112122111111111111111111111111111", "positions_angstrom": [[3.617, 1.126, 7.632], [9.595, 4.985, 12.32], [7.693, 0.787, 11.9], [1.181, 10.466, 11.895], [2.63, 7.328, 5.805], [0.059, 10.473, 13.139], [1.516, 1.278, 10.973], [6.095, 4.151, 6.042], [4.008, 5.979, 12.733], [1.507, 3.139, 6.428], [9.418, 0.23, 6.259], [1.404, 7.798, 10.076], [2.141, 4.634, 6.189], [0.182, 6.115, 6.251], [8.114, 1.094, 10.397], [10.441, 2.784, 6.096], [6.279, 2.517, 6.233], [1.749, 6.162, 6.581], [7.219, 9.412, 7.111], [8.988, 1.961, 8.182], [5.515, 8.525, 13.594], [1.743, 2.507, 12.01], [2.459, 2.173, 5.531], [8.832, 9.543, 7.212], [9.45, 8.011, 11.053], [4.42, 8.703, 11.189], [0.089, 5.679, 11.192], [6.559, 10.161, 11.925], [9.32, 8.074, 6.816], [2.61, 7.685, 8.901], [4.846, 8.746, 6.572], [6.202, 2.205, 7.832], [6.778, 5.261, 7.033], [1.018, 2.722, 13.431], [9.443, 6.507, 7.187], [8.376, 4.246, 11.489], [8.993, 0.207, 12.668], [1.699, 2.822, 8.023], [9.465, 6.393, 8.819], [7.808, 2.2, 5.781], [2.009, 3.078, 16.248], [5.772, 6.399, 11.105], [3.26, 8.761, 6.349], [0.347, 1.35, 13.957], [5.09, 1.649, 5.516], [9.194, 1.832, 6.557], [2.803, 1.414, 10.014], [5.087, 9.604, 12.497], [9.324, 9.931, 8.71], [0.192, 1.387, 10.059], [3.969, 6.852, 9.215], [2.619, 8.9, 7.826], [6.53, 4.688, 8.533], [1.169, 4.394, 16.636], [6.94, 3.564, 11.715], [3.077, 2.262, 8.659], [6.088, 8.315, 7.478], [6.265, 6.781, 6.988], [10.272, 7.0, 10.184], [10.396, 3.838, 13.199], [3.602, 1.123, 6.001], [6.166, 3.002, 10.414], [8.343, 5.433, 6.688], [1.749, 6.509, 8.189], [4.133, 0.284, 12.925], [3.545, 3.136, 16.676], [5.746, 3.326, 8.91], [9.321, 0.925, 9.359], [5.091, 7.57, 10.212], [5.972, 8.356, 9.111], [3.092, 10.142, 5.498], [4.138, 3.494, 8.759], [3.034, 5.078, 18.842], [0.407, 8.044, 23.326], [0.455, 9.795, 25.281], [3.008, 7.138, 17.245], [1.821, 9.793, 23.806], [1.689, 2.851, 21.628], [6.516, 7.896, 19.459], [7.07, 2.786, 23.824], [1.451, 6.064, 17.84], [5.659, 1.041, 23.336], [4.538, 3.516, 18.495], [9.886, 8.78, 21.063], [9.662, 4.537, 24.916], [7.748, 8.131, 17.356], [8.514, 9.791, 25.346], [6.114, 0.95, 21.199], [1.728, 9.909, 21.684], [8.181, 4.536, 23.538], [6.223, 3.218, 17.182], [7.07, 6.287, 23.824], [3.257, 9.791, 25.34], [8.516, 6.29, 25.346], [1.821, 2.792, 23.803], [7.269, 9.852, 21.589], [1.49, 8.069, 20.89], [5.218, 5.317, 17.319], [8.215, 4.632, 19.009], [7.073, 9.788, 23.82], [10.357, 6.908, 16.814], [1.587, 6.204, 21.625], [5.7, 2.786, 25.296], [5.654, 4.536, 23.338], [1.82, 6.293, 23.806], [2.936, 8.044, 23.522], [9.576, 1.86, 17.154], [8.184, 8.038, 23.532], [9.66, 8.039, 24.916], [0.648, 4.538, 21.203], [0.182, 5.111, 19.251], [5.656, 8.032, 23.337], [8.515, 2.786, 25.349], [9.662, 1.04, 24.915], [5.701, 6.285, 25.297], [9.676, 8.427, 17.921], [0.404, 4.542, 23.324], [2.613, 1.213, 20.855], [1.099, 0.623, 19.643], [7.168, 0.36, 17.008], [0.457, 2.792, 25.282], [8.16, 1.48, 18.581], [9.048, 1.911, 20.321], [4.403, 4.54, 24.918], [5.699, 9.789, 25.287], [7.144, 4.537, 20.794], [7.141, 6.354, 21.681], [2.938, 1.041, 23.52], [6.817, 2.806, 21.73], [4.403, 8.04, 24.918], [3.307, 7.846, 20.005], [5.416, 4.882, 19.852], [10.062, 0.276, 20.811], [2.934, 4.545, 23.522], [0.456, 6.29, 25.282], [7.961, 7.989, 20.918], [0.409, 1.046, 23.324], [4.404, 1.039, 24.916], [3.405, 2.153, 19.327], [8.87, 10.155, 19.144], [8.187, 1.039, 23.529], [4.426, 6.673, 18.862], [3.258, 2.792, 25.333], [3.258, 6.294, 25.337], [9.24, 5.02, 21.071], [6.599, 8.098, 18.078], [6.302, 1.747, 19.355], [1.382, 1.611, 16.647], [2.816, 9.823, 17.768], [0.18, 9.094, 13.874], [4.755, 6.806, 15.246], [6.051, 4.456, 16.602], [9.263, 5.455, 19.587], [2.101, 3.124, 14.568], [8.164, 8.156, 13.265], [0.107, 10.133, 17.031], [4.338, 0.284, 20.98], [5.851, 4.48, 12.502], [4.785, 2.36, 14.325], [7.154, 2.18, 12.607], [0.933, 7.95, 18.953], [6.524, 4.812, 15.394], [5.341, 8.12, 17.525], [4.79, 0.362, 16.202], [5.129, 5.646, 12.125], [5.967, 0.328, 16.641], [9.064, 5.905, 13.492], [9.018, 6.906, 19.474], [1.99, 7.802, 12.586], [9.05, 4.72, 16.013], [0.135, 1.007, 16.948]]}, "run_times": ["melt and quench of 2 cells with the learned potential PET-MAD, 64 runs (171 atoms): 2,115 to 7,243 s each on 4 vCPUs (AMD EPYC, Intel Xeon).", "r²SCAN relaxation, 126 runs (171 atoms): 145 to 894 s each on 16 vCPUs (AMD EPYC, Intel Xeon).", "HSE06 single point, 4 runs (171 atoms): 556 to 896 s each on 16 vCPUs (AMD EPYC, Intel Xeon)."]}